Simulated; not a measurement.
{"formula": "Tl2HgGe2Cl6", "space_group": "P-1", "property": "orbital make-up of the electronic states", "method": {"name": "r²SCAN+rVV10, with Löwdin's projections of the states", "program": "our DFT code", "known_error": "In our tests on 61 crystals, our DFT code and VASP agreed within 0.05 eV on a centre and 1 point on a share nine times in ten, but another choice of orbitals often changes a share by 10 to 60% of itself, and typically moves a centre by 0.1 eV, or by 0.3 for an early metal's d and 0.7 for a metal's p."}, "notes": ["Our DFT code projects the states on free atoms' orbitals, made orthogonal by Löwdin's method, and our own script averages over energy, so counts and shares are approximate.", "A shell's centre is the mean energy of the middle 80% of its filled states, over all its element's atoms, and its marks are the means around their 10% and 90% points. Its count includes its share of the bonds, so a formally empty shell has one too.", "Energies are from the valence-band top, and states are counted down to −17 eV. A shell may have gaps between its marks, so its centre is a mean and needn't be a level. Weight in a distant band can pull a mark far out, and the centre too.", "The shares of the highest filled and the lowest empty state are means over any states that are degenerate with them. Those within 0.3 eV can differ, since a flatter band nearby can outweigh that state.", "The rest of the states lies in shells that aren't named, such as most elements' outer s, or in no orbital, as between the atoms. Most metals' empty p shells aren't projected on, so their neighbours' counts and shares take in part of that weight.", "These states are calculated without spin–orbit coupling, which would split Hg 5d and Tl 6p.", "The remaining notes are on the crystal's structure and ground state.", "Without spin–orbit coupling, the gap in r²SCAN+rVV10 of a halide of Tl or Pb is typically about 10% too narrow.", "With spin–orbit coupling a gap in r²SCAN+rVV10 is usually too narrow, so it needn't be nearer the real one than the gap without."], "caution": "The crystal's structure or ground state is in some doubt; see the notes after the results.", "structure": {"cell": {"a": 6.25, "b": 7.346, "c": 7.303, "alpha": 75.96, "beta": 79.38, "gamma": 83.63}, "sites": [["Tl", "2i", 0.0754, 0.7524, 0.6625], ["Hg", "1a", 0, 0, 0], ["Ge", "2i", 0.389, 0.7273, 0.1077], ["Cl", "2i", 0.2413, 0.3979, 0.9164], ["Cl", "2i", 0.2747, 0.4932, 0.3801], ["Cl", "2i", 0.4322, 0.9459, 0.2822]], "relaxed_in": "r²SCAN+rVV10", "starting_structure": "a calculated one from the Alexandria database"}, "values": {"filled_shells": {"Tl 6s": {"electrons_per_atom": 1.9, "centre_eV": -4.18, "lower_mark_eV": -5.8, "upper_mark_eV": -1.5}, "Tl 6p": {"electrons_per_atom": 0.8, "centre_eV": null, "lower_mark_eV": null, "upper_mark_eV": -1.5}, "Hg 5d": {"electrons_per_atom": 10.0, "centre_eV": -5.38, "lower_mark_eV": -5.7, "upper_mark_eV": -5.0}, "Ge 4s": {"electrons_per_atom": 1.8, "centre_eV": -6.08, "lower_mark_eV": -11.3, "upper_mark_eV": -0.6}, "Ge 4p": {"electrons_per_atom": 1.8, "centre_eV": null, "lower_mark_eV": null, "upper_mark_eV": -1.3}, "Cl 3p": {"electrons_per_atom": 5.4, "centre_eV": -2.92, "lower_mark_eV": -5.2, "upper_mark_eV": -1.6}}, "shares_within_0.3_eV_of_the_valence_band_top_percent": {"Cl 3p": 35, "Ge 4s": 22, "Ge 4p": 6, "Tl 6p": 4, "Tl 6s": 3, "the rest": 30}, "shares_within_0.3_eV_of_the_conduction_band_bottom_percent": {"Tl 6p": 35, "Ge 4p": 32, "Cl 3p": 12, "Ge 4s": 4, "Tl 6s": 1, "the rest": 16}, "shares_of_the_highest_filled_state_percent": {"Cl 3p": 38, "Ge 4s": 23, "Ge 4p": 4, "Tl 6p": 4, "Tl 6s": 3, "the rest": 28}, "shares_of_the_lowest_empty_state_percent": {"Ge 4p": 35, "Tl 6p": 30, "Cl 3p": 13, "Ge 4s": 6, "the rest": 16}}, "ground_state": {"method": "r²SCAN+rVV10", "program": "our DFT code", "energy_above_hull_meV_per_atom": 70, "magnetic_order": "none"}, "notes_on_the_results": {"notes": ["Part of Tl 6p lies far down, among the s bands, which pull its lower mark down to −15.5 eV, and can pull its centre too, which comes out at −4.92 eV, so neither is given as a value.", "Part of Ge 4p lies far down, among the s bands, which pull its lower mark down to −15.3 eV, and can pull its centre too, which comes out at −4.91 eV, so neither is given as a value.", "The remaining notes are on the crystal's structure and ground state.", "The crystal's relaxation moved far from the starting structure."]}, "run_times": {"this_property": ["Our DFT code, r²SCAN+rVV10 single point with density of states (11 atoms, 4×4×4 k-mesh, 576-point k-mesh for the density of states): 24 s on 16 vCPUs (AMD EPYC)."]}}